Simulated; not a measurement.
{"formula": "LiZnSb", "space_group": "F-43m", "property": "band gap", "method": {"name": "HSE06, without phonons or spin–orbit coupling, but for the values that name the coupling", "program": "dft", "known_error": "In our tests on 150 semiconductors to which it gave 1 to 4 eV, HSE06 missed the measured gap by 0.3 eV on average, and was up to about 1 eV too narrow in ionic ones."}, "notes": ["The change that spin–orbit coupling makes to the gap is from HSE06 made self-consistent with it.", "In our tests on 16 gaps under 4 eV, HSE06 with the coupling was 0.2 eV narrower than measured on average, and it can be 1 eV narrower in an ionic crystal."], "caution": "The crystal's structure or ground state is in some doubt; see the notes after the results.", "structure": {"cell": {"a": 6.344}, "sites": [["Li", "4a", 0, 0, 0], ["Zn", "4b", 0.5, 0.5, 0.5], ["Sb", "4c", 0.25, 0.25, 0.25]], "relaxed_in": "r²SCAN", "starting_structure": "a calculated one from the Materials Cloud three-dimensional crystals database, as copied in the data set Massive Atomic Diversity"}, "values": {"band_gap_eV": 1.41, "gap_type": "indirect", "valence_top_at": "Γ", "conduction_bottom_at": "X", "least_direct_gap_eV": 1.57, "least_direct_gap_at": "Γ", "band_gap_with_spin_orbit_eV": 1.16, "least_direct_gap_with_spin_orbit_eV": 1.33}, "ground_state": {"method": "r²SCAN", "program": "dft", "energy_above_hull_meV_per_atom": 10, "band_gap_eV": 1.23, "band_gap_with_spin_orbit_eV": 1.02, "magnetic_order": "none"}, "notes_on_the_results": {"notes": ["The remaining notes are on the crystal's structure and ground state.", "The crystal lies 10 meV per atom above another structure of this formula, one from Alexandria in space group F-43m too but with its atoms arranged differently.", "Another structure of this formula, one from the Materials Project in space group P6_3mc, lies 6 meV per atom below the crystal."]}, "run_times": {"this_property": ["HSE06 single point, 2 runs (3 atoms): 4 s (4×4×4 k-mesh) and 6 s (6×6×6 k-mesh) on 16 vCPUs (AMD EPYC).", "HSE06+SOC single point (3 atoms, 4×4×4 k-mesh): 16 s on 16 vCPUs (AMD EPYC).", "Together these used 6.9 vCPU-minutes."]}}